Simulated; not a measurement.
{"formula": "AlV3O6", "space_group": "C2", "property": "electric field gradients and quadrupole couplings", "method": {"name": "r²SCAN+U (U = 1 eV on V)", "program": "dft", "known_error": "In our tests on 74 crystals, none a known magnet or with a U, 83 quadrupole couplings lay typically 10% from the measured ones, but small ones can be far off, and in four salts with nearly degenerate d orbitals Fe's Mössbauer splittings were mostly 1.6 to 3 times too large."}, "notes": ["The gradients are for atoms at rest. Vzz is the tensor's principal value of largest size. A coupling is the size of eQVzz/h, for the isotope's tabulated quadrupole moment Q (Stone, IAEA, INDC(NDS)-0833, 2021). A site's number counts its element's sites in the structure's order.", "The gradients are those of the magnetic state, whose order, uneven filling of the orbitals or slight distortion can give a site a gradient or an asymmetry that the structure's symmetry forbids. Where it makes a site's atoms differ, the largest is given. An NQR line leaves out the hyperfine field of that order, which would split it.", "The remaining notes are on the crystal's structure and ground state.", "In our tests on oxides, the gap in r²SCAN with a U missed measured ones by 0.5 eV on average, and was about as often too wide as too narrow.", "r²SCAN+U can choose the wrong magnetic order, or give one to a crystal that really has none.", "With a U, an order of the d orbitals can distort a crystal far more than it really does."], "caution": "Some of these results are doubtful; see the notes after them.", "values": {"sites": {"Al1": {"Vzz_1e21_V_per_m2": 0.22, "asymmetry": 0.44, "Vzz_axis": "towards a neighbouring O", "isotope": "27Al", "quadrupole_coupling_size_MHz": 0.765, "highest_NQR_line_MHz": 0.221}, "Al2": {"Vzz_1e21_V_per_m2": -0.54, "asymmetry": 0.39, "Vzz_axis": "at 28° to its shortest bond (to O)", "isotope": "27Al", "quadrupole_coupling_size_MHz": 1.93, "highest_NQR_line_MHz": 0.562}, "V1": {"Vzz_1e21_V_per_m2": 8.96, "asymmetry": 0.22, "isotope": "51V", "quadrupole_coupling_size_MHz": 11.3, "highest_NQR_line_MHz": 2.4}, "V2": {"Vzz_1e21_V_per_m2": -7.16, "asymmetry": 0.48, "isotope": "51V", "quadrupole_coupling_size_MHz": 9.0, "highest_NQR_line_MHz": 1.88}, "V3": {"Vzz_1e21_V_per_m2": -5.42, "asymmetry": 0.42, "isotope": "51V", "quadrupole_coupling_size_MHz": 6.82, "highest_NQR_line_MHz": 1.43}, "V4": {"Vzz_1e21_V_per_m2": -4.64, "asymmetry": 0.28, "isotope": "51V", "quadrupole_coupling_size_MHz": 5.83, "highest_NQR_line_MHz": 1.24}, "V5": {"Vzz_1e21_V_per_m2": -7.12, "asymmetry": 0.36, "isotope": "51V", "quadrupole_coupling_size_MHz": 8.95, "highest_NQR_line_MHz": 1.89}, "V6": {"Vzz_1e21_V_per_m2": -8.24, "asymmetry": 0.3, "isotope": "51V", "quadrupole_coupling_size_MHz": 10.4, "highest_NQR_line_MHz": 2.2}, "V7": {"Vzz_1e21_V_per_m2": 8.72, "asymmetry": 0.18, "isotope": "51V", "quadrupole_coupling_size_MHz": 11.0, "highest_NQR_line_MHz": 2.34}, "O1": {"Vzz_1e21_V_per_m2": 2.49, "asymmetry": 0.37, "isotope": "17O", "quadrupole_coupling_size_MHz": 1.54, "highest_NQR_line_MHz": 0.451}, "O2": {"Vzz_1e21_V_per_m2": -3.47, "asymmetry": 0.92, "isotope": "17O", "quadrupole_coupling_size_MHz": 2.15, "highest_NQR_line_MHz": 0.575}, "O3": {"Vzz_1e21_V_per_m2": 3.62, "asymmetry": 0.4, "isotope": "17O", "quadrupole_coupling_size_MHz": 2.24, "highest_NQR_line_MHz": 0.653}, "O4": {"Vzz_1e21_V_per_m2": 3.22, "asymmetry": 0.13, "isotope": "17O", "quadrupole_coupling_size_MHz": 1.99, "highest_NQR_line_MHz": 0.595}, "O5": {"Vzz_1e21_V_per_m2": 2.37, "asymmetry": 0.21, "isotope": "17O", "quadrupole_coupling_size_MHz": 1.47, "highest_NQR_line_MHz": 0.437}, "O6": {"Vzz_1e21_V_per_m2": 2.85, "asymmetry": 0.18, "isotope": "17O", "quadrupole_coupling_size_MHz": 1.77, "highest_NQR_line_MHz": 0.527}, "O7": {"Vzz_1e21_V_per_m2": 3.74, "asymmetry": 0.25, "isotope": "17O", "quadrupole_coupling_size_MHz": 2.31, "highest_NQR_line_MHz": 0.686}, "O8": {"Vzz_1e21_V_per_m2": 2.45, "asymmetry": 0.06, "isotope": "17O", "quadrupole_coupling_size_MHz": 1.52, "highest_NQR_line_MHz": 0.454}, "O9": {"Vzz_1e21_V_per_m2": 2.71, "asymmetry": 0.11, "isotope": "17O", "quadrupole_coupling_size_MHz": 1.68, "highest_NQR_line_MHz": 0.502}, "O10": {"Vzz_1e21_V_per_m2": 3.33, "asymmetry": 0.37, "isotope": "17O", "quadrupole_coupling_size_MHz": 2.06, "highest_NQR_line_MHz": 0.602}, "O11": {"Vzz_1e21_V_per_m2": -2.92, "asymmetry": 0.2, "isotope": "17O", "quadrupole_coupling_size_MHz": 1.81, "highest_NQR_line_MHz": 0.539}, "O12": {"Vzz_1e21_V_per_m2": -2.31, "asymmetry": 0.38, "isotope": "17O", "quadrupole_coupling_size_MHz": 1.43, "highest_NQR_line_MHz": 0.418}}}, "structure": {"cell": {"a": 10.132, "b": 5.845, "c": 14.361, "beta": 90.18}, "sites": [["Al", "4c", 0.0012, 0, 0.1281], ["Al", "4c", 0.1672, 0.4923, 0.4546], ["V", "2a", 0, 0.4973, 0], ["V", "2b", 0, 0.9888, 0.5], ["V", "4c", 0.0867, 0.2508, 0.667], ["V", "4c", 0.0886, 0.7361, 0.669], ["V", "4c", 0.1656, 0.5052, 0.8279], ["V", "4c", 0.1663, 0.9923, 0.3325], ["V", "4c", 0.2499, 0.2486, 0.9987], ["O", "4c", 0.0024, 0.995, 0.253], ["O", "4c", 0.0146, 0.4923, 0.7398], ["O", "4c", 0.0783, 0.7428, 0.4186], ["O", "4c", 0.08, 0.2369, 0.4182], ["O", "4c", 0.0828, 0.747, 0.9138], ["O", "4c", 0.0837, 0.2503, 0.9138], ["O", "4c", 0.1654, 0.9929, 0.5846], ["O", "4c", 0.1668, 0.4974, 0.063], ["O", "4c", 0.1674, 0.999, 0.0848], ["O", "4c", 0.1735, 0.4935, 0.5792], ["O", "4c", 0.2416, 0.2765, 0.7409], ["O", "4c", 0.2425, 0.724, 0.7434]], "relaxed_in": "r²SCAN+U (U = 1 eV on V)", "starting_structure": "a calculated one from the Materials Project"}, "ground_state": {"method": "r²SCAN+U", "program": "dft", "energy_above_hull_meV_per_atom": 76, "magnetic_order": "ferrimagnetic", "kind_of_order_is_decided_in_this_method": false}, "notes_on_the_results": {"notes": ["By Löwdin's projections, Al1's p orbital along the axis of Vzz holds 0.40 electrons, and the two across it 0.40 each on average; Al2's p orbital along the axis of Vzz holds 0.42 electrons, and the two across it 0.40 each on average. These counts move charge from anions to cations, so they compare only between sites with like neighbours, and to about 0.03 electron. In our tests an imbalance of under 0.2 electron followed the gradient poorly.", "Where the asymmetry is near 1, Vzz's sign and axis say little.", "The remaining notes are on the crystal's structure and ground state.", "The crystal's relaxation began in space group P-3m1 with 40 atoms in the primitive cell, and didn't keep that symmetry.", "The magnetic order is undecided, since the lowest states are too close to rank with confidence.", "The gap depends on the order: in r²SCAN+U and on the same k-points, another state, with a net moment of 1.0 μB per formula unit, has a gap that is 0.06 eV wider.", "The electrons with a U may settle in several states, and this is the lowest that a search found in this cell."]}, "run_times": {"this_property": ["r²SCAN+U single point with electric field gradients (40 atoms, 128 k-points, spin-polarised): 2.9 min on 16 vCPUs (AMD EPYC).", "r²SCAN+U single point (40 atoms, 128 k-points, spin-polarised): 4.8 min on 16 vCPUs (AMD EPYC).", "Together these used 2.1 vCPU-hours."]}}